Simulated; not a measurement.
{"material": "amorphous SiO₂/largely crystalline HfO₂ with an oxide layer of 50% Sr and 50% V", "family": "dipole layers between amorphous silica and largely crystalline hafnia", "design": {"dopant": "V", "codopant": "Sr", "share": 50}, "added_cations_1e14_per_cm2": {"Sr": 3.63, "V": 3.63}, "method": "Learned potentials made this structure. NEP89 quenched the two films, and PET-MAD relaxed them, and then, with every mass set to 25 u, melted the middle of the stack at 5000 K, held it at 3200 K for 4.5 ps, cooled it to 1400 K in 9 ps and then to 100 K, and relaxed it. r²SCAN at 500 eV (PAW, Γ point, dipole correction) then relaxed it for up to 12 steps, towards 0.12 eV/Å. Atoms tagged 0 stayed where the potentials put them, and those tagged 2 moved as one body. The undoped stacks' and crystalline oxides' values were calculated beforehand in the DFT code, with the same PAW files. A threshold shift is the vacuum step of a blank, which is the same stack with a layer of HfO₂, less this stack's.", "check_against_measurements": "This method missed its check: for six elements, differences between mean shifts were 0.32 V off, where 0.25 was allowed and predicting no change gives 0.44. That supports a large change's direction, and not its size. The other quantities are unchecked. Measured with Sr alone, in other stacks: the most negative of five caps of unknown dose (Kirsch et al., Applied Physics Letters, 2008), whose shifts were 0.25 to 0.6 V in size (Sivasubramani et al., VLSI Symposium 2007). No measured shift was compared for V.", "limits": "There is no silicon channel, gate metal or fixed charge, and the layer was put at the interface by hand. The potentials have no explicit long-range electrostatics. PET-MAD's energies favour large dipoles more than r²SCAN's do, so it probably exaggerates differences between layers. The slab's free faces can set its gap. The melt's height is fixed by an assumed volume for each oxide, which the added thickness mostly repeats.", "note": "This is one small glass. Its step scatters from glass to glass by 0.6 to 1.2 V, depending on the layer, so only the mean of many is a prediction. A state's shares are as the DFT code divides it among the atoms, and another division would give other shares.", "zero_of_the_shifts": "The blank only adds HfO₂ to HfO₂, which should shift nothing, yet its vacuum step lies 0.26 ± 0.05 V from that of the stack with no layer, for an unknown cause. So the zero of these shifts is unsure by about that much, and those from the blank were mostly more negative than the measured ones.", "threshold_shift_of_all_cells_V": {"mean": -0.648, "standard_error": 0.08, "cells": 126, "mean_from_the_stack_with_no_layer": -0.387}, "r2SCAN": {"vacuum_step_hafnia_less_silica_eV": -0.84, "slab_gap_eV": 2.41, "highest_filled_state_shares": {"O": 0.96, "Si": 0.0, "Hf": 0.04, "Sr": 0.0, "V": 0.0}, "lowest_empty_state_shares": {"O": 0.26, "Si": 0.0, "Hf": 0.02, "Sr": 0.0, "V": 0.72}, "threshold_shift_V": -0.837, "largest_force_left_eV_per_angstrom": 0.105, "dopants": {"Sr": {"effective_coordination_number": 5.75, "oxygen_bond_angstrom": 2.589, "share_of_its_oxygens_on_Si": 0.15, "share_of_its_oxygens_on_Hf": 0.85}, "V": {"effective_coordination_number": 3.84, "oxygen_bond_angstrom": 1.725, "share_of_its_oxygens_on_Si": 0.13, "share_of_its_oxygens_on_Hf": 0.73}}, "Si_O_Si_bridges": 44, "oxygens_on_one_Si": 8, "O_O_bonds": 0}, "structure_from_the_learned_potentials": {"cell_angstrom": [10.5, 10.5, 30.0], "elements": "O O O O Si O O Si Si Si O O Si O O O O Si Si O O O O O Si Si O Si O O O O O Si Si Si O Si Si Si Si O O O O O O Si O O O O O O O O O O Si Si Si O O Si O O Si O O O Si O O O Hf O O Hf O O O Hf O O Hf O Hf Hf O O O O Hf Hf Hf O O O Hf Hf O O O O O O O Hf Hf Hf Hf O O Hf Hf O O O O Hf O O Hf Hf O Hf O Hf O O O Hf O O O O O O Hf O O O O O O O O Sr O O V O O O V O O O Sr O V O O Sr Sr V", "tags": "0100101111100111011011101001101010000000011100100110101000010000011011102121121212222122211211122112222222111111122211111211211212121212222212111111111111111111111111", "positions_angstrom": [[6.782, 2.084, 7.672], [9.502, 7.845, 10.896], [2.41, 1.189, 8.47], [6.141, 0.869, 5.433], [2.927, 7.721, 12.652], [6.708, 7.78, 6.701], [1.806, 7.652, 18.305], [10.419, 1.933, 11.185], [10.078, 4.871, 9.919], [9.47, 6.157, 14.48], [3.625, 3.999, 13.106], [4.824, 8.987, 5.554], [7.979, 6.825, 7.119], [5.406, 2.488, 12.034], [4.857, 6.254, 9.686], [0.549, 5.713, 10.944], [10.348, 5.186, 8.355], [2.418, 0.491, 9.921], [8.313, 7.106, 10.026], [9.706, 1.882, 8.075], [1.343, 1.211, 10.903], [6.781, 9.114, 16.242], [8.586, 5.496, 10.18], [5.014, 4.557, 7.87], [5.218, 1.006, 11.359], [10.426, 5.354, 6.739], [1.465, 5.712, 6.287], [2.78, 4.898, 14.178], [2.114, 9.437, 9.524], [2.702, 5.34, 8.565], [10.256, 3.359, 10.427], [10.083, 3.88, 6.183], [10.24, 2.014, 12.791], [9.359, 0.531, 8.909], [7.016, 2.098, 6.06], [4.957, 0.007, 6.161], [5.346, 5.989, 5.611], [6.513, 0.741, 8.53], [1.21, 9.049, 8.193], [5.143, 7.518, 6.221], [9.977, 2.309, 6.529], [6.881, 7.393, 10.773], [10.007, 1.199, 18.397], [2.644, 6.388, 13.523], [9.336, 6.486, 6.244], [7.905, 10.429, 8.548], [3.771, 0.699, 10.715], [2.366, 6.455, 7.438], [0.948, 1.643, 6.194], [5.538, 7.849, 14.249], [6.197, 1.022, 10.074], [7.331, 5.355, 7.308], [1.53, 7.986, 11.811], [8.602, 1.874, 5.72], [3.976, 3.875, 10.411], [1.222, 7.476, 7.983], [6.362, 3.542, 5.66], [3.753, 7.246, 7.084], [2.174, 0.802, 6.874], [5.46, 6.656, 11.112], [5.979, 4.816, 6.589], [10.334, 9.829, 8.468], [5.356, 10.391, 7.759], [4.13, 4.898, 9.186], [1.809, 9.721, 6.846], [4.306, 7.577, 11.803], [4.684, 3.914, 11.902], [3.577, 0.885, 6.053], [9.364, 0.912, 10.483], [5.635, 5.253, 11.952], [0.193, 7.081, 11.71], [8.545, 7.534, 8.439], [7.689, 5.612, 22.741], [9.173, 10.254, 16.43], [2.437, 6.731, 23.037], [5.963, 6.422, 16.475], [7.806, 10.191, 19.543], [9.439, 1.479, 23.038], [6.996, 1.144, 17.56], [7.687, 8.138, 22.548], [6.047, 0.723, 15.003], [4.187, 4.147, 24.137], [4.179, 2.891, 22.554], [5.938, 8.104, 24.5], [2.437, 1.482, 23.039], [9.127, 4.643, 14.134], [5.939, 6.73, 23.032], [4.187, 9.396, 24.135], [2.44, 5.297, 24.567], [7.279, 7.824, 18.744], [2.936, 9.231, 20.059], [0.684, 8.137, 22.551], [7.798, 8.423, 20.507], [7.788, 2.962, 17.158], [4.507, 4.966, 17.343], [5.941, 5.295, 24.561], [0.686, 2.888, 22.556], [5.871, 1.5, 20.893], [10.254, 3.022, 14.546], [5.938, 1.48, 23.037], [9.438, 2.852, 24.509], [2.435, 8.104, 24.507], [5.938, 0.044, 24.564], [2.439, 0.046, 24.565], [4.187, 0.365, 22.745], [7.687, 2.888, 22.553], [6.111, 6.94, 20.999], [0.788, 7.385, 19.959], [7.747, 1.56, 20.144], [0.651, 0.538, 19.994], [4.173, 0.273, 20.431], [9.274, 6.967, 20.805], [8.142, 7.045, 14.758], [0.687, 9.393, 24.136], [7.688, 9.392, 24.134], [9.438, 0.042, 24.565], [1.096, 9.438, 16.398], [4.636, 5.714, 19.214], [3.789, 9.972, 15.986], [6.254, 9.593, 18.219], [7.941, 3.206, 19.141], [7.688, 0.363, 22.747], [2.826, 9.272, 17.711], [4.336, 7.546, 20.107], [9.437, 8.101, 24.503], [4.798, 9.702, 14.275], [2.443, 1.393, 20.841], [7.689, 4.146, 24.134], [2.48, 6.62, 20.862], [9.437, 5.295, 24.563], [4.543, 0.344, 18.499], [0.688, 4.144, 24.14], [10.459, 9.218, 20.015], [5.937, 2.855, 24.505], [5.406, 10.424, 12.512], [0.688, 0.361, 22.746], [0.69, 5.61, 22.747], [2.436, 2.855, 24.51], [9.44, 6.729, 23.034], [4.179, 8.14, 22.551], [9.544, 1.416, 20.96], [4.187, 5.614, 22.746], [3.499, 3.524, 18.125], [6.004, 3.712, 16.878], [3.517, 4.984, 15.596], [10.232, 6.977, 13.285], [1.753, 0.422, 18.238], [0.465, 9.732, 14.009], [10.013, 3.612, 16.731], [4.594, 8.252, 18.164], [9.913, 5.251, 17.272], [5.621, 9.282, 20.362], [0.092, 5.659, 18.782], [8.255, 5.261, 17.43], [0.219, 0.37, 16.927], [2.981, 9.077, 13.531], [8.341, 10.228, 13.999], [10.345, 6.269, 15.874], [3.135, 4.061, 20.423], [8.392, 2.089, 15.32], [7.744, 0.411, 15.336], [1.364, 4.127, 14.325], [0.608, 1.38, 15.558], [7.457, 5.416, 19.78], [4.337, 1.815, 16.648], [6.648, 7.524, 15.502]]}, "structure_after_r2SCAN": {"cell_angstrom": [10.5, 10.5, 30.0], "elements": "O O O O Si O O Si Si Si O O Si O O O O Si Si O O O O O Si Si O Si O O O O O Si Si Si O Si Si Si Si O O O O O O Si O O O O O O O O O O Si Si Si O O Si O O Si O O O Si O O O Hf O O Hf O O O Hf O O Hf O Hf Hf O O O O Hf Hf Hf O O O Hf Hf O O O O O O O Hf Hf Hf Hf O O Hf Hf O O O O Hf O O Hf Hf O Hf O Hf O O O Hf O O O O O O Hf O O O O O O O O Sr O O V O O O V O O O Sr O V O O Sr Sr V", "tags": "0100101111100111011011101001101010000000011100100110101000010000011011102121121212222122211211122112222222111111122211111211211212121212222212111111111111111111111111", "positions_angstrom": [[6.782, 2.084, 7.672], [9.631, 7.901, 10.812], [2.41, 1.189, 8.47], [6.141, 0.869, 5.433], [3.08, 7.815, 12.607], [6.708, 7.78, 6.701], [2.34, 7.666, 18.223], [10.482, 1.944, 11.157], [10.158, 4.899, 9.932], [9.643, 6.236, 14.332], [3.824, 4.1, 13.153], [4.824, 8.987, 5.554], [7.979, 6.825, 7.119], [5.444, 2.497, 12.015], [4.881, 6.261, 9.653], [0.682, 5.777, 10.873], [10.348, 5.186, 8.355], [2.46, 0.47, 9.909], [8.402, 7.132, 10.028], [9.706, 1.882, 8.075], [1.374, 1.174, 10.87], [6.967, 9.245, 15.991], [8.681, 5.532, 10.242], [5.014, 4.557, 7.87], [5.26, 1.022, 11.339], [10.426, 5.354, 6.739], [1.465, 5.712, 6.287], [2.981, 5.041, 14.182], [2.155, 9.423, 9.492], [2.702, 5.34, 8.565], [10.356, 3.386, 10.421], [10.083, 3.88, 6.183], [10.39, 2.051, 12.761], [9.359, 0.531, 8.909], [7.016, 2.098, 6.06], [4.957, 0.007, 6.161], [5.346, 5.989, 5.611], [6.513, 0.741, 8.53], [1.21, 9.049, 8.193], [5.143, 7.518, 6.221], [9.977, 2.309, 6.529], [6.962, 7.429, 10.732], [10.442, 1.289, 18.311], [2.771, 6.489, 13.474], [9.336, 6.486, 6.244], [7.905, 10.429, 8.548], [3.808, 0.682, 10.717], [2.366, 6.455, 7.438], [0.948, 1.643, 6.194], [5.638, 7.838, 14.188], [6.217, 1.073, 10.051], [7.331, 5.355, 7.308], [1.7, 8.068, 11.733], [8.602, 1.874, 5.72], [3.994, 3.906, 10.435], [1.222, 7.476, 7.983], [6.362, 3.542, 5.66], [3.753, 7.246, 7.084], [2.174, 0.802, 6.874], [5.552, 6.675, 11.049], [5.979, 4.816, 6.589], [10.334, 9.829, 8.468], [5.356, 10.391, 7.759], [4.13, 4.898, 9.186], [1.809, 9.721, 6.846], [4.441, 7.627, 11.751], [4.789, 3.952, 11.887], [3.577, 0.885, 6.053], [9.384, 0.953, 10.474], [5.77, 5.264, 11.861], [0.358, 7.172, 11.609], [8.545, 7.534, 8.439], [8.263, 5.855, 22.6], [9.54, 10.421, 16.188], [3.011, 6.974, 22.896], [6.244, 6.517, 16.42], [8.275, 10.391, 19.414], [10.013, 1.722, 22.898], [7.473, 1.158, 17.186], [8.26, 8.381, 22.408], [6.211, 0.916, 14.829], [4.761, 4.39, 23.996], [4.753, 3.134, 22.413], [6.511, 8.346, 24.359], [3.01, 1.725, 22.898], [9.381, 4.712, 13.99], [6.513, 6.972, 22.891], [4.76, 9.639, 23.994], [3.014, 5.54, 24.426], [7.782, 8.035, 18.525], [3.459, 9.484, 19.892], [1.258, 8.38, 22.41], [8.2, 8.588, 20.329], [7.971, 3.103, 16.962], [4.779, 5.109, 17.3], [6.514, 5.538, 24.42], [1.259, 3.131, 22.415], [6.446, 1.683, 20.78], [10.508, 3.093, 14.474], [6.512, 1.723, 22.896], [10.012, 3.095, 24.368], [3.009, 8.347, 24.366], [6.511, 0.287, 24.423], [3.012, 0.289, 24.424], [4.761, 0.608, 22.604], [8.261, 3.131, 22.412], [6.654, 7.137, 20.828], [1.252, 7.544, 19.849], [8.346, 1.713, 20.083], [1.268, 0.746, 19.838], [4.749, 0.517, 20.276], [9.782, 7.202, 20.673], [8.267, 7.071, 14.543], [1.261, 9.636, 23.995], [8.262, 9.635, 23.993], [10.012, 0.285, 24.424], [1.397, 9.524, 16.459], [5.08, 5.884, 19.13], [4.037, 10.101, 15.924], [6.713, 9.798, 18.031], [8.237, 3.268, 18.939], [8.262, 0.606, 22.606], [3.185, 9.397, 17.665], [4.821, 7.74, 19.956], [10.01, 8.344, 24.362], [5.019, 9.75, 14.247], [3.023, 1.637, 20.704], [8.263, 4.389, 23.993], [2.986, 6.858, 20.749], [10.01, 5.538, 24.422], [5.119, 0.644, 18.362], [1.262, 4.387, 23.999], [11.127, 9.416, 19.796], [6.51, 3.098, 24.364], [5.537, 10.422, 12.448], [1.262, 0.604, 22.605], [1.263, 5.853, 22.606], [3.01, 3.098, 24.37], [10.013, 6.972, 22.893], [4.753, 8.383, 22.41], [10.172, 1.662, 20.821], [4.76, 5.857, 22.605], [3.66, 3.779, 18.116], [6.131, 3.718, 16.787], [3.738, 5.203, 15.58], [10.41, 7.095, 13.182], [2.315, 0.717, 18.071], [0.588, 9.742, 14.044], [10.251, 3.73, 16.614], [5.04, 8.474, 18.03], [10.14, 5.379, 17.122], [6.123, 9.466, 20.185], [0.324, 5.841, 18.609], [8.471, 5.343, 17.292], [0.506, 0.484, 16.827], [3.168, 9.153, 13.507], [8.508, 10.331, 13.898], [10.495, 6.428, 15.732], [3.53, 4.29, 20.411], [8.594, 2.279, 15.119], [7.874, 0.624, 15.178], [1.597, 4.235, 14.348], [0.99, 1.516, 15.469], [8.049, 5.521, 19.729], [4.118, 1.994, 16.578], [6.837, 7.594, 15.367]]}, "run_times": ["melt and quench of 2 cells with the learned potential PET-MAD, 64 runs (166 atoms): 2,007 to 5,670 s each on 4 vCPUs (AMD EPYC, Intel Xeon).", "r²SCAN relaxation, 128 runs (166 atoms): 115 to 1,144 s each on 16 vCPUs (AMD EPYC, Intel Xeon).", "HSE06 single point, 4 runs (166 atoms): 723 to 1,045 s each on 16 vCPUs (AMD EPYC, Intel Xeon)."]}